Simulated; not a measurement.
{"material": "Al0.75Sc0.25N with Zn on 8.33% of the cation sites and Hf on 8.33% of the cation sites, stress-free", "series": ["Wurtzites with 4 Zn on cation sites and 4 Hf on cation sites, in a cell of 48 formula units, stress-free: the host changes", "Al0.75Sc0.25N with 4 X on cation sites and 4 Hf on cation sites, in a cell of 48 formula units, stress-free: the element X changes", "Al0.75Sc0.25N with 4 Zn on cation sites and 4 X on cation sites, in a cell of 48 formula units, stress-free: the element X changes", "Al0.75Sc0.25N with n Zn on cation sites and n Hf on cation sites, in a cell of 48 formula units, stress-free: the number n changes"], "method": "Plane-wave PAW DFT in our DFT code, with static nuclei, in a neutral periodic cell of 48 formula units, Al28Sc12Hf4Zn4N48. Structures were searched with the learned potential PET-MAD, which also proposed the steps, and relaxed on r²SCAN+rVV10's forces at the k-point (¼, ¼, ¼). Values in r²SCAN, PBEsol and LDA are each relaxed again in that functional, on its own lattice, and HSE06's are single points on the r²SCAN+rVV10 structures. Energies, gaps and charges are taken on four k-points that include Γ, after a search for lower electronic states, which also tries spin in the main method, and in the others if the gap is narrow. A gap is between the last filled and the first empty level there, a defect's included. The smooth cutoff is centred at 570 eV, or 510 eV in HSE06. The cell's size and c/a are free, and it keeps its hexagonal shape. The cations are in one fixed quasi-random arrangement. Coordinations are Hoppe's effective ones, with their weighted bond lengths. The dopants' and vacancies' sites aren't searched again in the reversed state, so it can differ in energy. Uniform reversal is a climbing elastic band on which the columns of atoms along c are held in step. The atoms are otherwise free. A barrier is its top over the starting state. That top wasn't tested for a second unstable direction, so a lower way may lie beside it. The polarisation is half the charge that a reversal moves along c, by Berry phases. Those phases, and the images' and the reversed state's energies, are at (¼, ¼, ¼). The steepest slope is the field along c at which the band's own path would run downhill throughout. Nothing is relaxed in a field, so it only estimates the intrinsic coercive field. Real films switch by nuclei and moving walls, at lower fields. The free path holds no atoms, and its barrier depends on the cell's size. It was searched with PET-MAD, on which its way between the saddles rests. The other methods have only the saddle that is highest in the main one.", "known_errors": ["The checks against measurements give mean differences, for r²SCAN+rVV10 unless another method is named. Our marks were set beforehand. A value's is in brackets, and changes between compositions or stresses have to be within 50% of their size, with 80% going the right way.", "The polarisation, against the remanent one of AlScN, AlBN, AlYN, AlGdN, GaScN and ZnMgO films: 7% off on 15 values (mark 10%); the changes are 37% off; 6 of 6 go the right way. This met our marks.", "The steepest slope of a uniform reversal's energy against its polarisation, in stress-free cells, against alloy films' coercive fields: 4.0 times as large on 9 values (mark 50%). This missed our marks. In clamped AlScN it's 6 times. Films switch by nuclei and moving walls.", "That slope's relative changes, against those of coercive fields: the changes are 39% off; 12 of 14 go the right way. This met our marks.", "Barriers have no measured values. Other dopants weren't checked, nor the effects of vacancies.", "VASP's r²SCAN+rVV10 differs by 1% on 6 barriers (of 228 meV per formula unit on average).", "In undoped crystals, on 24 barriers (of 409 meV per formula unit on average), the differences from the RPA are 3% for r²SCAN+rVV10, 4% for r²SCAN, 8% for PBEsol, 4% for LDA and 2% for HSE06.", "The free path is searched twice, the second time harder, and the lower sound one is kept. ", "Our DFT code warns that the Berry phases' mesh is coarse, but 2×2×4 k-points changed 7 polarisations by 0.2% at most.", "Another quasi-random arrangement of the dopants changed 12 uniform barriers by 4% on average, and 19 meV per formula unit at most."], "starting_state": {"r²SCAN+rVV10": {"a_A": 3.283, "c_A": 5.015, "c_over_a": 1.528, "mean_u": 0.3953, "least_and_most_buckling_of_a_column_A": [0.33, 0.64], "volume_per_cation_site_A3": 23.41, "by_element": {"Al": {"coordination": 3.9, "bond_A": 1.903, "bader_charge_e": 2.49}, "Hf": {"coordination": 4.0, "bond_A": 2.039, "bader_charge_e": 2.32}, "Sc": {"coordination": 4.0, "bond_A": 2.083, "bader_charge_e": 1.89}, "Zn": {"coordination": 3.9, "bond_A": 2.05, "bader_charge_e": 1.09}, "N": {"coordination": 3.8, "bond_A": 1.954, "bader_charge_e": -2.21}}}, "gap_eV": {"r²SCAN+rVV10": 2.5, "HSE06": 3.35}}, "uniform_reversal": {"by the layered hexagonal structure": {"motion": "Each buckled layer flattens, and buckles the other way.", "barrier_meV_per_formula_unit": {"r²SCAN+rVV10": 77.8, "r²SCAN": 87.7, "PBEsol": 49.5, "LDA": 43.7, "HSE06": 75.9}, "polarisation_uC_per_cm2": {"r²SCAN+rVV10": 108.5, "r²SCAN": 109.3, "PBEsol": 106.5, "LDA": 106.6}, "steepest_slope_as_a_field_there_and_back_MV_per_cm": {"r²SCAN+rVV10": [11.4, 10.8], "r²SCAN": [12.7, 12.0], "PBEsol": [8.0, 7.6], "LDA": [7.4, 7.0]}, "reversed_state's_energy_meV_per_formula_unit": {"r²SCAN+rVV10": 5.7, "r²SCAN": 5.7, "PBEsol": 4.9, "LDA": 5.0}, "r²SCAN+rVV10": {"anions'_mean_travel_against_the_cations_A": 1.05, "effective_charge_of_an_anion_over_that_travel_e": -3.02, "images": {"charge_switched_uC_per_cm2": [0.0, 7.5, 18.7, 34.7, 57.1, 87.3, 111.5, 134.6, 162.9, 184.0, 198.9, 209.4, 217.0], "energy_meV_per_formula_unit": [0.0, 5.8, 23.3, 48.0, 68.6, 75.5, 75.8, 77.3, 69.3, 49.0, 26.7, 11.2, 5.7], "largest_force_left_eV_per_A": 0.04}}, "top": {"r²SCAN+rVV10": {"a_A": 3.429, "c_A": 4.396, "c_over_a": 1.282, "mean_u": 0.5233, "least_and_most_buckling_of_a_column_A": [-0.12, -0.07], "volume_per_cation_site_A3": 22.39, "by_element": {"Al": {"coordination": 4.2, "bond_A": 1.955, "bader_charge_e": 2.51}, "Hf": {"coordination": 4.7, "bond_A": 2.08, "bader_charge_e": 2.36}, "Sc": {"coordination": 4.7, "bond_A": 2.113, "bader_charge_e": 1.89}, "Zn": {"coordination": 4.3, "bond_A": 2.096, "bader_charge_e": 1.11}, "N": {"coordination": 4.3, "bond_A": 2.008, "bader_charge_e": -2.22}}}, "gap_eV": {"r²SCAN+rVV10": 1.81, "HSE06": 2.7}}}}, "lowest_free_path_found": {"search": "PET-MAD relaxed 10 paths, towards 1 reversed state. The one that was kept, by its r²SCAN+rVV10 top, began as the route by the layered hexagonal structure, taken by single columns. It has 18 high summits in PET-MAD, of which r²SCAN+rVV10 refined 2.", "barrier_meV_per_formula_unit": {"r²SCAN+rVV10": 62.3, "r²SCAN": 60.4, "HSE06": 58.5}, "r²SCAN+rVV10": {"barrier_eV_per_cell": 2.99, "barrier_over_the_lowest_uniform_one": 0.8, "columns_at_the_top": {"under a fifth of the way": 12, "on their way": 3, "over four fifths of the way": 9}}, "top": {"r²SCAN+rVV10": {"a_A": 3.305, "c_A": 4.991, "c_over_a": 1.51, "mean_u": 0.4849, "least_and_most_buckling_of_a_column_A": [-0.62, 0.62], "volume_per_cation_site_A3": 23.6, "by_element": {"Al": {"coordination": 3.9, "bond_A": 1.9, "bader_charge_e": 2.49}, "Hf": {"coordination": 4.0, "bond_A": 2.044, "bader_charge_e": 2.34}, "Sc": {"coordination": 4.0, "bond_A": 2.086, "bader_charge_e": 1.89}, "Zn": {"coordination": 3.7, "bond_A": 2.03, "bader_charge_e": 1.08}, "N": {"coordination": 3.7, "bond_A": 1.951, "bader_charge_e": -2.21}}}, "gap_eV": {"r²SCAN+rVV10": 2.46, "HSE06": 3.27}}}, "changes": {"from": "AlN with Sc on 25% of the cation sites, stress-free", "the barrier to uniform reversal by the layered hexagonal structure, in meV per formula unit": {"r²SCAN+rVV10": -39.6, "r²SCAN": -39.1, "PBEsol": -35.9, "LDA": -36.1, "HSE06": -39.4, "methods_agree_on_the_sign": "yes"}, "the barrier on the lowest free path found, in meV per formula unit": {"r²SCAN+rVV10": -12.9, "r²SCAN": -12.8, "HSE06": -13.8, "methods_agree_on_the_sign": "yes among these, but there is no value in PBEsol and LDA"}, "the polarisation that reverses by the layered hexagonal structure, in μC/cm²": {"r²SCAN+rVV10": -8.4, "r²SCAN": -8.0, "PBEsol": -9.1, "LDA": -10.0, "methods_agree_on_the_sign": "yes"}}, "r²SCAN+rVV10_structure_at_the_top_by_the_layered_hexagonal_structure": {"cell_A": [[10.288, 0.0, 0.0], [0.0, 11.88, 0.0], [0.0, 0.0, 8.792]], "fractional_positions": {"Al": "0.9957 0.9991 0.9677; 0.1585 0.2464 0.9692; 0.9961 0.1593 0.2081; 0.1678 0.4147 0.2058; 0.9962 0.9980 0.4656; 0.9921 0.1571 0.7252; 0.9960 0.5049 0.9898; 0.1592 0.9235 0.2210; 0.9996 0.5073 0.4453; 0.1582 0.7540 0.4629; 0.9968 0.6762 0.7166; 0.1579 0.9186 0.7138; 0.3324 0.1679 0.2110; 0.4981 0.4116 0.2138; 0.5071 0.2499 0.4613; 0.3386 0.5022 0.9715; 0.5022 0.7522 0.9765; 0.5045 0.9206 0.2235; 0.5004 0.7523 0.4575; 0.5055 0.9202 0.7100; 0.8374 0.2426 0.9730; 0.6709 0.1592 0.2312; 0.8329 0.2431 0.4610; 0.6715 0.1570 0.7028; 0.8376 0.7563 0.9794; 0.8359 0.9201 0.2315; 0.6646 0.4965 0.4605; 0.8364 0.9196 0.7006", "Hf": "0.1582 0.2483 0.4646; 0.1582 0.4224 0.7346; 0.8377 0.4113 0.7213; 0.6749 0.6766 0.7177", "Sc": "0.1534 0.7528 0.9764; 0.3298 0.9946 0.9728; 0.5100 0.2473 0.9806; 0.3329 0.9954 0.4674; 0.3360 0.1653 0.7267; 0.5068 0.4120 0.7262; 0.3314 0.6707 0.2193; 0.3362 0.4997 0.4656; 0.3313 0.6801 0.7189; 0.6751 0.9954 0.9735; 0.8318 0.4084 0.2159; 0.6703 0.6681 0.2175", "Zn": "0.9990 0.6745 0.2186; 0.6704 0.9962 0.4633; 0.6680 0.5034 0.9752; 0.8422 0.7500 0.4519", "N": "0.0003 0.0041 0.2314; 0.1603 0.2489 0.2234; 0.9899 0.1590 0.4829; 0.1521 0.4197 0.4812; 0.9984 0.0005 0.7289; 0.1479 0.2471 0.7338; 0.9990 0.1640 0.9776; 0.1653 0.4158 0.9799; 0.0117 0.4971 0.2222; 0.1650 0.7651 0.2336; 0.0091 0.6602 0.4916; 0.1530 0.9155 0.4786; 0.9955 0.5143 0.7396; 0.1544 0.7609 0.7269; 0.9861 0.6604 0.9684; 0.1520 0.9249 0.9833; 0.3307 0.0056 0.2284; 0.4987 0.2458 0.2325; 0.3390 0.1775 0.4775; 0.5084 0.4092 0.4788; 0.3318 0.9905 0.7266; 0.5165 0.2385 0.7295; 0.3208 0.1742 0.9818; 0.4946 0.4208 0.9838; 0.3310 0.4859 0.2255; 0.5001 0.7617 0.2285; 0.3324 0.6775 0.4771; 0.5017 0.9081 0.4763; 0.3320 0.5015 0.7354; 0.5053 0.7641 0.7333; 0.3408 0.6634 0.9790; 0.4994 0.9081 0.9856; 0.6672 0.9992 0.2262; 0.8379 0.2347 0.2335; 0.6684 0.1751 0.4706; 0.8411 0.4139 0.4770; 0.6696 0.9984 0.7282; 0.8326 0.2349 0.7276; 0.6832 0.1691 0.9912; 0.8477 0.4047 0.9770; 0.6558 0.4892 0.2406; 0.8347 0.7620 0.2151; 0.6541 0.6596 0.4784; 0.8432 0.9187 0.4744; 0.6749 0.5017 0.7177; 0.8431 0.7632 0.7413; 0.6672 0.6762 0.9754; 0.8476 0.9147 0.9852"}}, "notes_on_the_results": {"doubts": ["In PBEsol and LDA no saddle was found near the free path's top, so it has no value there."]}, "run_times": ["one route's r²SCAN+rVV10 relaxations and elastic bands in our DFT code, with starts and steps from PET-MAD (96 atoms): 706 s on 8 vCPUs (AMD EPYC 9755).", "a search for paths with PET-MAD, and its r²SCAN+rVV10 saddles in our DFT code, 2 runs (96 atoms): 2,329 to 8,727 s each on 16 vCPUs (AMD EPYC 9755, Intel Xeon 6975P-C).", "r²SCAN+rVV10 single points in our DFT code, with a search for lower electronic states and Bader charges (96 atoms): 962 s on 8 vCPUs (AMD EPYC 9755).", "the phases, bands and saddle relaxed again in r²SCAN, in our DFT code, with steps from PET-MAD (96 atoms): 544 s on 8 vCPUs (AMD EPYC 9755).", "r²SCAN single points in our DFT code, with a search for lower electronic states (96 atoms): 459 s on 8 vCPUs (AMD EPYC 9755).", "the phases, bands and saddle relaxed again in PBEsol, in our DFT code, with steps from PET-MAD (96 atoms): 589 s on 8 vCPUs (AMD EPYC 9755).", "PBEsol single points in our DFT code, with a search for lower electronic states (96 atoms): 217 s on 8 vCPUs (AMD EPYC 9755).", "the phases, bands and saddle relaxed again in LDA, in our DFT code, with steps from PET-MAD (96 atoms): 599 s on 8 vCPUs (AMD EPYC 9755).", "LDA single points in our DFT code, with a search for lower electronic states (96 atoms): 200 s on 8 vCPUs (AMD EPYC 9755).", "HSE06 single points in our DFT code, with a search for lower electronic states (96 atoms): 60 s on one H100.", "r²SCAN+rVV10 single points in our DFT code, with a search for lower electronic states and Berry phases (96 atoms): 551 s on 8 vCPUs (AMD EPYC 9755).", "r²SCAN single points in our DFT code, with a search for lower electronic states and Berry phases (96 atoms): 722 s on 8 vCPUs (AMD EPYC 9755).", "PBEsol single points in our DFT code, with a search for lower electronic states and Berry phases (96 atoms): 126 s on 8 vCPUs (AMD EPYC 9755).", "LDA single points in our DFT code, with a search for lower electronic states and Berry phases (96 atoms): 136 s on 8 vCPUs (AMD EPYC 9755)."]}